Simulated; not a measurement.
{"formula": "(NH4)2TiF6", "space_group": "P-3m1", "property": "band gap under pressure", "method": {"name": "r²SCAN+rVV10, from cells of slightly less and more volume with the shape and atoms relaxed, at 0 K", "program": "dft", "known_error": "In our tests of r²SCAN on nine mostly stiff crystals without moments, the gap's dE/d ln V was on average 1.0 eV from the measured one and its dE/dP 7 meV per GPa, though a soft crystal's error per GPa can be many times that."}, "notes": ["Its molecules, chains or layers are only weakly bound to one another, so the modulus, and any slope per GPa, is rough.", "The remaining notes are on the crystal's structure and ground state.", "In a crystal of molecules, the gap in r²SCAN+rVV10 was typically 35 to 45% narrower than by G₀W₀ in our tests."], "caution": "Some of these results are doubtful; see the notes after them.", "structure": {"cell": {"a": 5.73, "c": 4.751}, "sites": [["N", "2d", "1/3", "2/3", 0.2452], ["H", "2d", "1/3", "2/3", 0.0296], ["H", "6i", 0.4308, 0.5692, 0.3122], ["Ti", "1a", 0, 0, 0], ["F", "6i", 0.1561, 0.8439, 0.7763]], "relaxed_in": "r²SCAN+rVV10", "starting_structure": "a calculated one from the Materials Project"}, "values": {"gap_slope_with_pressure_meV_per_GPa": 2.1, "gap_slope_with_log_volume_eV": -0.06, "least_direct_gap_slope_with_log_volume_eV": -0.12, "hydrostatic_bulk_modulus_GPa": 29.8}, "ground_state": {"method": "r²SCAN+rVV10", "program": "dft", "energy_above_hull_meV_per_atom": 15, "band_gap_eV": 5.48, "magnetic_order": "none"}, "notes_on_the_results": {"notes": ["With 2% less and more volume (steps of 0.02 in ln V), and the shape and atoms relaxed, the pressure changes by +0.64 and −0.55 GPa, which is a bulk modulus of 29.8 GPa. Each 1% of volume changes a by 0.21% and c by 0.58%.", "The r²SCAN+rVV10 gap changes by +1 meV when squeezed and by −1 meV when stretched, so dE/d ln V is −0.06 eV and dE/dP is 2.1 meV per GPa.", "The least direct gap changes by +3 meV when squeezed and by −2 meV when stretched, so its dE/d ln V is −0.12 eV and its dE/dP is 4.1 meV per GPa.", "A small strain leads to a lower energy, so the structure may be unstable, and these results are for it with its symmetry kept.", "A slope of under 1 eV in the volume is within the method's error, so even its sign is unsure.", "The remaining notes are on the crystal's structure and ground state.", "The crystal lies 15 meV per atom above another structure of this formula, a measured one (COD 2107203) in space group P-3m1 too but with its atoms arranged differently."]}, "run_times": {"this_property": ["r²SCAN+rVV10 relaxation in a fixed cell, 5 runs (17 atoms, 384 k-points): from 5 s (1 step) to 17 s (5 steps) on 16 vCPUs (Intel Xeon), summing to 49 s.", "r²SCAN+rVV10 single point with band energies, 3 runs (17 atoms, 80 k-points, bands at 53 k-points): 8 s each on 4 vCPUs (Intel Xeon), summing to 24 s.", "Together these used 15 vCPU-minutes."]}}